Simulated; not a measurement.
{"formula": "Sc2GeAs", "space_group": "R-3m", "property": "Bader charges", "method": {"name": "r²SCAN, with Bader's analysis of the density", "program": "our DFT code", "known_error": "In our tests on over 100 crystals, our DFT code's and VASP's mean charges of an element differed by 0.01 e in the median, and by about 0.3 e at most, in perchlorates, where our DFT code's match a calculation with all the electrons."}, "notes": ["A Bader charge is not an oxidation state: in a salt it's usually smaller, and in an alloy it also counts how the atoms share the space.", "Our own script averages the atoms' charges, and gives any maximum of the density on a bond between two like atoms of a non-metal or metalloid to those atoms.", "Electrons between the atoms, as in an electride, count as an atom's unless the density has a maximum there."], "structure": {"cell": {"a": 3.771, "c": 20.192}, "sites": [["Sc", "6c", 0, 0, 0.246], ["Ge", "3a", 0, 0, 0], ["As", "3b", 0, 0, 0.5]], "relaxed_in": "r²SCAN", "starting_structure": "a calculated one from the Alexandria database"}, "values": {"mean_charges_e": {"Sc": 1.6, "Ge": -1.53, "As": -1.68}, "mean_basin_volumes_Å3": {"Sc": 11.4, "Ge": 30.8, "As": 29.2}}, "ground_state": {"method": "r²SCAN", "program": "our DFT code", "energy_above_hull_meV_per_atom": 127, "magnetic_order": "none"}, "notes_on_the_results": {"notes": ["The remaining notes are on the crystal's structure and ground state.", "Another structure of this formula, one from Alexandria in space group Cmcm, lies 115 meV per atom below the crystal."]}, "run_times": {"this_property": ["Our DFT code, r²SCAN single point with Bader charges (4 atoms, 2,916 k-points): 53 s on 4 vCPUs (Intel Xeon)."]}}